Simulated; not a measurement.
{"formula": "CsNaLaCl5", "space_group": "C2/c", "property": "relaxed structure and formation energy", "method": {"name": "r²SCAN+rVV10", "program": "dft"}, "notes": ["The hull is built from a list of measured and predicted phases of these elements, in the same method. Most of those were relaxed by a learned potential and then loosely by DFT, which in a few left the potential's cell as it was.", "A label such as Cl1 counts that element's sites, in the structure's order.", "The formation energy is relative to bcc Cs, bcc Na, double hcp La and Cl₂ molecules.", "Our list of phases has no other structure of this formula, so none was compared.", "The gap of a halide in r²SCAN+rVV10 is typically 25 to 35% too narrow, by our tests."], "structure": {"cell": {"a": 8.777, "b": 13.032, "c": 10.219, "beta": 106.81}, "sites": [["Cs", "4e", 0, 0.3504, 0.25], ["Na", "4e", 0, 0.6762, 0.25], ["La", "4a", 0, 0, 0], ["Cl", "4e", 0, 0.087, 0.25], ["Cl", "8f", 0.1046, 0.1937, 0.5972], ["Cl", "8f", 0.1843, 0.4395, 0.9535]], "relaxed_in": "r²SCAN+rVV10", "before_relaxation": {"source": "a calculated one from the Alexandria database", "space_group": "C2/c", "cell": {"a": 9.477, "b": 13.222, "c": 10.744, "beta": 112.37}, "sites": [["Cs", "4e", 0, 0.3363, 0.25], ["Na", "4e", 0, 0.6871, 0.25], ["La", "4a", 0, 0, 0], ["Cl", "4e", 0, 0.0678, 0.25], ["Cl", "8f", 0.0952, 0.1958, 0.5904], ["Cl", "8f", 0.1968, 0.4444, 0.9245]]}}, "values": {"formation_energy_eV_per_atom": -2.479, "energy_above_hull_meV_per_atom": 99, "cohesive_energy_eV_per_atom": 4.07, "band_gap_eV": 5.14, "gap_is_direct": true, "least_direct_gap_eV": 5.14, "density_g_per_cm3": 2.8, "volume_Å3_per_atom": 34.97, "magnetic_order": "none", "dimensions_of_bonding": 3, "is_polar": false, "nearest_neighbours_Å": {"Na–Cl": 2.64, "La–Cl": 2.77, "Cs–Cl": 3.42}, "neighbours": {"Cs": "9 Cl (5 at 3.42 to 3.53 and 4 at 3.96 to 4.00 Å)", "Na": "4 Cl (2 at 2.64 and 2 at 2.70 Å) [NaCl₄, with angles of 98, 100, 112 and 126°]", "La": "6 Cl (2 at 2.77 and 4 at 2.79 Å) [LaCl₆ octahedron, angles 83 to 97°]", "Cl1": "2 La at 2.79 Å (132° apart) and 1 Cs at 3.43 Å", "Cl2": "1 Na at 2.64 Å, 1 La at 2.77 Å and 2 Cs at 3.42 and 3.96 Å", "Cl3": "1 Na at 2.70 Å, 1 La at 2.79 Å and 2 Cs at 3.53 and 4.00 Å"}, "lowest_mixture_of_other_formulas": [{"formula": "Cs2LaCl5", "space_group": "Pnma", "share_of_atoms": 0.5, "formation_energy_eV_per_atom": -2.646, "structure_is_from": "the Materials Project"}, {"formula": "LaCl3", "space_group": "P6_3/m", "share_of_atoms": 0.25, "formation_energy_eV_per_atom": -2.871, "structure_is_from": "the Materials Project"}, {"formula": "NaCl", "space_group": "Fm-3m", "share_of_atoms": 0.25, "formation_energy_eV_per_atom": -2.147, "structure_is_from": "the Materials Project"}], "energy_above_that_mixture_meV_per_atom": 99}, "notes_on_the_results": {"notes": ["DFT reaches this structure both by itself and after a learned potential has taken the relaxation's first steps. No distortion of lower symmetry was looked for, except any that an order of spins or orbitals brings, so the crystal may be unstable against one.", "Through its 4 Cl, Na shares corners with 4 La. Through its 6 Cl, La shares corners with 4 Na and 2 La (La–Cl–La 132°). That count leaves out Cs.", "No moments survive from a start with parallel spins.", "The band gap is direct, at the zone-boundary point k = (0.5, 0.5, 0). The valence bands are as high at the zone-boundary point k = (0.5, 0.5, −0.5), to within 0.01 eV. Here k is in the reciprocal axes of the conventional cell."], "on_the_method": {"known_error": "On compounds with a large volume per atom in our tests, it missed measured formation enthalpies by 0.06 eV per atom and volumes by 1.7% on average. Its competing phases and elements may have used any of our builds. Put on one zero, their energies agreed within 0.13 meV per atom in nine of ten, but about one magnetic run in fifty ended in another state."}}, "run_times": {"relaxation_and_ground_state": ["The learned potential PET-MAD, first guess at the structure, which DFT may not use (16 atoms): 19 s on 4 vCPUs (AMD EPYC).", "r²SCAN+rVV10 single point, 3 runs (16 atoms): from 7 s (18 k-points, spin-polarised) to 15 s (84 k-points) on 16 vCPUs (Intel Xeon), summing to 32 s.", "r²SCAN+rVV10 relaxation, 3 runs (16 atoms): from 4 s (12 k-points, 2 steps) to 22 s (18 k-points, 7 steps) on 16 vCPUs (Intel Xeon), summing to 37 s.", "r²SCAN+rVV10 single point with band energies, 3 runs (16 atoms, 18 k-points): from 6 s (bands at 15 k-points) to 15 s (bands at 56 k-points) on 16 vCPUs, summing to 29 s.", "Together these used 27 vCPU-minutes."]}}